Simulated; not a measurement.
{"property": "capture of carriers at a defect's level", "host": "β-Si₃N₄", "formula": "Si3N4", "space_group": "P6_3/m", "defect": "P on a site of Si next to an interstitial H", "symbol": "P_Si–H_i", "level": "(-1/-2)", "series": ["Capture at the levels of P_Si–H_i in β-Si₃N₄", "Capture at the (-1/-2) level of P_Si in β-Si₃N₄, alone and with a neighbouring defect", "Capture at the (-1/-2) level of H_i in β-Si₃N₄, alone and with a neighbouring defect"], "method": "Every value is calculated by DFT, and not measured, in our plane-wave PAW DFT code. Each is under its method's name: the screened hybrid HSE06; DD-r²SCAN, which is r²SCAN with a share of 1/ε∞ = 0.248 of unscreened exact exchange; the middle-range hybrid HISS; or plain r²SCAN, whose gap is too narrow. The cell has 168 sites, on r²SCAN's lattice, with one mean-value k-point and smooth cutoffs centred on 480 eV (HSE06 and HISS) and 510 eV (DD-r²SCAN and r²SCAN). Each charge's start came from a search of many sites, shapes and spins in r²SCAN and HSE06, on an earlier build. HSE06 relaxed those starts. To find two states that a downhill path joins, one charge's structure is then given the other charge and relaxed. Each method relaxed both states at those spins, and followed each along the line through the minima, with closed shells kept unpolarised. Lower electronic states were searched for at both minima's structures, and not at the other points. The points take a looser SCF tolerance than the default, which moved a test's energy by under 0.2 meV. Where the carrier leaves its orbital on the defect, the difference of the two curves is extended as a straight line. Levels have Kumagai and Oba's correction (Phys. Rev. B 89, 195205), and count from that method's own band edges. The ions beyond the cell are added, as a second vibration that a point charge displaces, to the relaxation energies, Huang–Rhys factors, light, barriers and cross-sections. Cross-sections follow Alkauskas, Yan and Van de Walle (Phys. Rev. B 90, 075202), on each method's anharmonic curves. All take HSE06's electron–phonon coupling with the bands within 26 meV of the edge, uncorrected for the cell's charge, and a point charge's Sommerfeld factor at HSE06's harmonic mean mass. That analysis is by our own code. There is no spin–orbit coupling, dispersion term, vibrational entropy or narrowing of the gap by vibrations.", "lab_check": {"result": "This kind missed most of the marks that were set before it was compared with measurements. Only its levels passed. The figures are HSE06's, mostly for Si, Ge and GaN, and no gate oxide or silicon nitride was checked.", "levels": "Passed in HSE06 and DD-r²SCAN, and missed in the other two. 55 of 57 were found, and missed by 0.13 eV on average (10% of the gap), and by up to 0.67. DD-r²SCAN's missed by 0.13, HISS's by 0.18 and r²SCAN's by 0.28. Differences within a host missed by 0.14 eV, which is 90% of their mean size, though those over 0.2 eV had the right sign in 93% of pairs. The only three in oxides (Ga₂O₃ and ZnO) were all about 0.4 eV too shallow (34 to 71% of their depth). HSE06's gaps of GaN and AlN are 8% too narrow, and the other hybrids' 5 to 16% too wide. Oxides' gaps may be further off.", "relaxation_energies": "Missed. 20 were too large by 0.17 eV on average (53% of the measured mean), as an offset and not a factor, and the other hybrids' were larger still. In GaN about 0.07 eV of that comes from how the measured ones are defined. Changes within a host were good to 28%, and those over 0.1 eV had the right sign in 96% of pairs. Ten phonon energies were 37% too low, largely as they leave out the ions beyond the cell.", "light": "Missed. All 16 energies were too low, by 0.45 eV on average (17%; DD-r²SCAN's missed by 12% and HISS's by 11%) and by up to 1.3 in ZnO, though changes over 0.2 eV within a host all had the right sign. Ten widths in GaN were within 11% on average, but their order was unreliable.", "cross_sections": "Missed badly. 30 of 44 got a value. The 16 that release under three times their relaxation energy were off by a median factor of 10, and by up to 10⁵. The other 14 were off by a median factor of about 6,000, and by up to 10¹⁰ or more, nearly all too low, as were all 7 at attractive centres.", "barriers": "Missed. The cross-sections' own had a value for only 11, which missed by 0.02 eV on average, or as much as their size. Of the 16 classical barriers on the curves, 8 were under 0.1 eV, and the rest were 0.12 to 2.3 eV. So a high barrier or a small cross-section here doesn't show that the real capture is slow."}, "known_error": "A random sample, of 69 levels of 25 defects, was repeated in HSE06 in a cell about twice as large, at one k-point. In gaps over 2 eV the levels moved by 0.3% of the gap on average, the relaxation energies by 1.5% of their mean and the barriers by 5% of theirs. In narrower gaps those were 1.3%, 7% and 27%, the last mostly in a few cases. Cross-sections typically moved under twofold, but at worst by over 10⁵ (in Ge). By the later, fuller set of those repeats, about one in nine distances between the minima, and one in seven Huang–Rhys factors, moved by 10% or more. Searching 26 crossings in all coordinates changed their barriers by about 20% of their mean, and lowered 5 by over 0.1 eV. In a small cell, VASP's HSE06 repeated 172 sums of the two relaxation energies to 0.3% of their mean in the wider gaps, and to 0.5% in the narrower. In one more it ended in another electronic state, and was 55% higher. A barrier that rests on an extended curve is rough. Searching 61 defects again, with three times the random moves, found a lower state at 7 of their 183 stable charges (4%).", "definitions": "Q is the mass-weighted distance along the straight line from the higher charge's minimum (x = 0) to the lower's (x = 1). A charge's relaxation energy is its energy at the other's structure above its own minimum. Its phonon energy is from the cell's curvature along Q about that minimum, and its Huang–Rhys factor counts the phonons in its relaxation. A barrier on the curves is the least classical energy at which the two states meet, with the carrier at its band's edge. Tunnelling or a crossing off the line can make a real activation energy far lower, and a repulsive centre's field adds to it. Marcus's is (released − λ)²/4λ, for the mean relaxation energy λ, where the two are within twofold. A capture is inverted if it releases more than the final charge's relaxation energy. Light's energies are vertical ones, between the level and that band's edge. They're given where they lie in the gap and both charges keep the carrier on the defect, and don't show that it glows. A width is at half height, for a Gaussian. It takes one vibration along the line for all those in the cell, and so is narrower than they would give wherever soft and stiff ones both take part. A cross-section is for direct capture by many phonons alone, into one final structure, and is the coefficient over √(3kT/m), with the density-of-states mass. It leaves out capture through excited or hydrogen-like states, other vibrations, Auger capture and light, so a real one can be far larger. The carrier is taken to be in its band, though many oxides trap holes by themselves. A host's atom between the sites, with an empty site beside it, has sometimes just swung aside by about 1 Å, with its bonds whole. A small v is a vacancy.", "notes_with_values_in_HSE06_unless_they_name_another_method": ["Some of these results are doubtful; see the notes after them."], "band_gap_eV": {"HSE06": 5.77, "DD-r²SCAN": 6.95, "HISS": 6.62, "r²SCAN": 4.99}, "level_above_valence_band_eV": {"HSE06": 4.12, "DD-r²SCAN": 4.76, "HISS": 4.72, "r²SCAN": 3.52}, "distance_between_the_minima_u½Å": {"HSE06": 2.11, "DD-r²SCAN": 2.09, "HISS": 2.11, "r²SCAN": 2.08}, "longest_move_of_an_atom_Å": {"HSE06": 0.26, "DD-r²SCAN": 0.25, "HISS": 0.25, "r²SCAN": 0.25}, "part_of_each_relaxation_energy_from_ions_beyond_the_cell_eV": 0.21, "states": [{"charge": -1, "net_spin_μB": 1, "structure_in_HSE06": "One H lies between the sites, with 1 N at 1.02 Å. One P lies between the sites, with 2 N at 1.74 to 1.76 Å. A 4-fold site of Si is empty, 0.92 Å from the H and 1.74 Å from the P. Those two atoms are 2.65 Å apart.", "relaxation_energy_eV": {"HSE06": 1.29, "DD-r²SCAN": 1.34, "HISS": 1.39, "r²SCAN": 1.24}, "phonon_energy_meV": {"HSE06": 45, "DD-r²SCAN": 46, "HISS": 47, "r²SCAN": 44}, "Huang_Rhys_factor": {"HSE06": 26.0, "DD-r²SCAN": 26.0, "HISS": 27.0, "r²SCAN": 25.0}}, {"charge": -2, "net_spin_μB": 0, "structure_in_HSE06": "One H lies between the sites, with 1 N at 1.02 Å. One P lies between the sites, with 2 N at 1.78 to 1.80 Å and 1 Si at 2.23 Å. A 4-fold site of Si is empty, 0.91 Å from the H and 1.86 Å from the P. Those two atoms are 2.75 Å apart.", "relaxation_energy_eV": {"HSE06": 1.22, "DD-r²SCAN": 1.26, "HISS": 1.26, "r²SCAN": 1.2}, "phonon_energy_meV": {"HSE06": 52, "DD-r²SCAN": 53, "HISS": 54, "r²SCAN": 52}, "Huang_Rhys_factor": {"HSE06": 21.0, "DD-r²SCAN": 21.0, "HISS": 21.0, "r²SCAN": 21.0}}], "electron_capture": {"reaction": "P_Si–H_i(-1) + e⁻ → P_Si–H_i(-2)", "centre": "repulsive", "energy_released_eV": {"HSE06": 1.65, "DD-r²SCAN": 2.19, "HISS": 1.91, "r²SCAN": 1.47}, "barrier_on_the_curves_eV": {"HSE06": 0.05, "r²SCAN": 0.02}, "Marcus's_barrier_eV": {"HSE06": 0.03, "DD-r²SCAN": 0.15, "HISS": 0.06, "r²SCAN": 0.01}, "emitted_light_eV": {"HSE06": 0.43, "DD-r²SCAN": 0.93, "HISS": 0.64, "r²SCAN": 0.27}, "its_width_at_0_K_eV": {"DD-r²SCAN": 0.59}, "absorbed_light_that_frees_the_carrier_eV": {"HSE06": 2.94, "DD-r²SCAN": 3.53, "HISS": 3.3, "r²SCAN": 2.71}, "direct_multiphonon_cross_section_at_300_K_cm²": {"HSE06": 1.9e-18, "DD-r²SCAN": 5.1e-20, "HISS": 5.2e-19, "r²SCAN": 3.7e-18}, "its_range_among_the_hybrids_in_decades": 1.6, "in_HSE06": {"coupling_eV_per_u½Å": 0.019, "coupling_taken_at": "P_Si–H_i(-2)", "Sommerfeld_factor_at_300_K": 0.0019, "coefficient_at_300_K_cm³_per_s": 2.7e-11, "cross_section_cm²": {"150 K": 2.5e-19, "450 K": 5.3e-18}, "its_activation_energy_near_300_K_eV": 0.07}}, "hole_capture": {"reaction": "P_Si–H_i(-2) + h⁺ → P_Si–H_i(-1)", "centre": "attractive", "energy_released_eV": {"HSE06": 4.12, "DD-r²SCAN": 4.76, "HISS": 4.72, "r²SCAN": 3.52}, "barrier_rests_on_an_extended_curve_in": "HSE06, DD-r²SCAN, HISS and r²SCAN", "barrier_on_the_curves_eV": {"HSE06": "over 2.5", "DD-r²SCAN": "over 2.5", "HISS": "over 2.5"}, "Marcus's_barrier_eV": {"HSE06": 1.63, "DD-r²SCAN": 2.3, "HISS": 2.16, "r²SCAN": 1.08}, "emitted_light_eV": {"HSE06": 2.83, "DD-r²SCAN": 3.42, "HISS": 3.33, "r²SCAN": 2.28}, "its_width_at_0_K_eV": {"HSE06": 0.64, "DD-r²SCAN": 0.66, "HISS": 0.67, "r²SCAN": 0.63}, "absorbed_light_that_frees_the_carrier_eV": {"HSE06": 5.34, "DD-r²SCAN": 6.02, "HISS": 5.98, "r²SCAN": 4.72}, "doubts_on_the_cross_section": "In HSE06 the capture releases over three times its relaxation energy, where one vibration gives far too little, and other routes usually take over. An attractive centre often captures much faster through its hydrogen-like states.", "direct_multiphonon_cross_section_at_300_K_cm²": {"HSE06": 1.3e-24, "DD-r²SCAN": "under 1e-24", "HISS": "under 1e-24", "r²SCAN": 3.3e-21}, "in_HSE06": {"coupling_eV_per_u½Å": 0.088, "coupling_taken_at": "P_Si–H_i(-1)", "Sommerfeld_factor_at_300_K": 41.0, "coefficient_at_300_K_cm³_per_s": 1.5e-17, "cross_section_cm²": {"150 K": "under 1e-24", "450 K": 6.2e-24}, "its_activation_energy_near_300_K_eV": 0.07}}, "agreement_between_methods": {"the_level_lies": {"in the gap's upper half": "HSE06, DD-r²SCAN, HISS and r²SCAN"}, "the_lower_barrier_on_the_curves_is": {"the electron's": "HSE06, DD-r²SCAN, HISS and r²SCAN"}, "the_electron's_capture_is": {"inverted": "HSE06, DD-r²SCAN, HISS and r²SCAN"}, "the_hole's_capture_is": {"inverted": "HSE06, DD-r²SCAN, HISS and r²SCAN"}, "range_of_λ_among_the_hybrids_as_percent_of_its_mean": 6}, "atoms_in_HSE06": {"orbital_that_takes_the_carrier": "By Löwdin's projections at x = 0.5 and one k-point, which can make like atoms differ, it has 61% on P1 (mostly p), 6% on N4 (mostly p) and 6% on Si1 (mostly p), and 2% on the half of the atoms that is furthest from the defect.", "bonds_and_near_distances_that_change_most_Å_from_-1_to_-2": ["Si1–P1 2.590 → 2.233", "Si1–N7 1.715 → 1.806", "N2–P1 1.742 → 1.798", "N2–Si2 1.736 → 1.690", "Si1–N5 1.742 → 1.775", "N6–Si1 1.738 → 1.770"], "columns": "atom | place at x = 0, in Å from the defect's middle | move to x = 1, in Å | moments at x = 0 and 1, in μB | Bader charges likewise", "nearest_atoms": ["H1 | -0.96 -0.63 -0.30 | 0.01 0.01 0.01 | 0.00 0.00 | 0.46 0.47", "P1 | 1.16 0.83 0.33 | -0.02 0.14 0.22 | 0.52 0.00 | 1.33 0.65", "N1 | -1.90 -0.95 -0.05 | 0.00 0.00 -0.01 | 0.00 0.00 | -2.06 -2.07", "N2 | -0.38 1.60 0.01 | -0.07 -0.02 -0.08 | 0.05 0.00 | -2.32 -2.25", "N3 | 0.80 -0.49 1.42 | -0.02 -0.02 0.04 | 0.06 0.00 | -2.27 -2.27", "N4 | 0.68 -0.74 -1.57 | -0.03 -0.08 -0.05 | 0.09 0.00 | -2.24 -2.30", "Si1 | -0.43 2.55 1.45 | 0.13 -0.12 -0.01 | 0.05 0.00 | 3.18 3.13", "Si2 | -0.41 2.48 -1.49 | 0.00 -0.01 -0.02 | 0.02 0.00 | 3.18 3.18", "N5 | 0.96 3.61 1.44 | -0.04 0.12 0.00 | 0.04 0.00 | -2.40 -2.39", "N6 | -0.40 1.56 2.88 | -0.08 -0.03 0.07 | 0.01 0.00 | -2.40 -2.39", "N7 | -1.82 3.55 1.44 | 0.06 -0.05 0.01 | 0.00 0.00 | -2.40 -2.38"]}, "curves_in_HSE06": {"columns": "x | Q in u½Å | the cell's energy in eV above its own minimum, of P_Si–H_i(-1) | of P_Si–H_i(-2). Brackets mark a point that the curve leaves out, as one charge's electrons are changing their state there or before it, and a dash one that wasn't obtained.", "points": ["-1.47 | -3.10 | 2.592 | (5.067)", "-1.09 | -2.31 | 1.408 | (3.746)", "-0.73 | -1.54 | 0.613 | 2.657", "-0.36 | -0.77 | 0.147 | 1.741", "0.00 | 0.00 | 0.000 | 1.015", "0.25 | 0.53 | 0.066 | 0.613", "0.50 | 1.05 | 0.264 | 0.296", "0.75 | 1.58 | 0.599 | 0.081", "1.00 | 2.11 | 1.084 | 0.000", "1.34 | 2.82 | 2.022 | 0.184", "1.60 | 3.37 | 3.008 | 0.635", "2.10 | 4.44 | (5.821) | 2.639"]}, "host_crystal": {"primitive_cell_Å": ["0.0000 0.0000 -2.9061", "3.8027 -6.5865 0.0000", "-7.6055 0.0000 0.0000"], "supercell_matrix": [[0, 2, 1], [0, 1, -1], [-4, -1, 0]], "nearest_image_Å": 13.2, "means_over_directions_in_r²SCAN": {"optical_permittivity": 4.02, "static_permittivity": 7.75, "mean_longitudinal_optical_phonon_meV": 130}, "masses_of_one_band_and_valley_in_HSE06": {"electron": {"density_of_states": 0.71, "harmonic_mean": 0.47}, "hole": {"density_of_states": 1.0, "harmonic_mean": 0.96}}}, "notes_on_the_results": {"notes_with_values_in_HSE06_unless_they_name_another_method": ["In P_Si–H_i(-1), P has left its site.", "P_Si–H_i(-1) is never the lowest charge (a negative U), by at least 0.19 eV: 0 and -2 are equal at 4.31 eV from the valence band's edge.", "In P_Si–H_i(-2), P has left its site."]}, "run_times": ["HSE06 relaxation and search for lower electronic states in our DFT code, 3 runs (169 atoms): 16 to 22 s each on one H200.", "HSE06 in our DFT code: both charges' relaxations, the points of both curves, and the searches for lower electronic states (169 atoms): 132 s on one H200.", "HSE06 relaxation of the perfect supercell, and band edges in the primitive cell, in our DFT code (168 atoms): 27 s on one H200.", "HSE06 electron–phonon couplings with the band edges in our DFT code (169 atoms): 84 s on one H200.", "DD-r²SCAN in our DFT code: both charges' relaxations, the points of both curves, and the searches for lower electronic states (169 atoms): 144 s on one H200.", "DD-r²SCAN relaxation of the perfect supercell, and band edges in the primitive cell, in our DFT code (168 atoms): 17 s on one H200.", "HISS in our DFT code: both charges' relaxations, the points of both curves, and the searches for lower electronic states (169 atoms): 162 s on one H200.", "HISS relaxation of the perfect supercell, and band edges in the primitive cell, in our DFT code (168 atoms): 37 s on one H200.", "r²SCAN in our DFT code: both charges' relaxations, the points of both curves, and the searches for lower electronic states (169 atoms): 721 s on 32 vCPUs (Intel Xeon).", "r²SCAN relaxation of the perfect supercell, and band edges in the primitive cell, in our DFT code (168 atoms): 12 s on 32 vCPUs (AMD EPYC)."]}